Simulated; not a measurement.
{"conductor": "NiAl (CsCl type)", "boundary": "Σ5 (310)[001] symmetric tilt boundary", "disorientation_deg": 36.9, "guest": "Zn in place of Ni", "series": ["The resistance that guests add to the Σ5 (310)[001] symmetric tilt boundary of NiAl (CsCl type)", "The resistance that Zn adds to conductors' grain boundaries"], "method": "Landauer transmission at zero bias between two semi-infinite perfect crystals, from plane-wave PAW DFT in our DFT code, in r²SCAN, PBEsol and LAK (the meta-GGA of Lebeda, Aschebrock and Kümmel), all on one structure. The junction's potential comes from a slab of 110 atoms, with about 15 Å or more of each crystal, k-points that span 38 Å or more, a Gaussian smearing of 0.1 eV and no search for lower electronic states. Each crystal's potential comes from a bulk run of its own. The plane waves fade out smoothly around 480 eV in r²SCAN, 360 eV in PBEsol and 570 eV in LAK. The conductance per area, G, is averaged over the electrons' energies at 300 K, with the atoms at rest, and is summed over 1,006 inequivalent k-points in r²SCAN, which the program refined. With G₁ and G₂ the perfect crystals' ballistic conductances, the specific resistance is 1/G − (1/G₁ + 1/G₂)/2, a formula that takes the arriving electrons' directions to be randomised. 1 fΩ m² is 10⁻¹⁵ Ω m². Those sizes and methods are of the cell with 3.86 guests per nm². The clean boundary has the same cutoffs, in its own repeat.", "structure_found_by": "The clean boundary is flat, ordered and at 0 K. 664 trials on interatomic potentials, ranked by the learned potential PET-MAD, proposed its forms, at the crystal's own composition. r²SCAN relaxed the best in a periodic bicrystal, whose boundaries are about 13 Å apart, and this is the lowest that ended soundly, or the simplest that ties with it. It was then set between two perfect crystals at r²SCAN's lattice, which were held at the offset of that bicrystal's grains, and r²SCAN relaxed the 19 Å between them again, in a slab with about 7 Å or more of each. At 1.29 guests per nm², a learned potential proposed the guest's sites, r²SCAN relaxed 4 of them, and the lowest sound one was taken. Each denser cell starts from that site in a smaller repeat, with no new search, so it needn't be the lowest form at its coverage, and whether it would form wasn't calculated. Every cell was relaxed as a bicrystal with guests at one of its two boundaries, whose grains could part and slide, and then between perfect crystals as the clean one was. The guests are an ordered array, and not a random one. The dilute guest had no moment over 0.1 μB, so no cell has spin.", "tests": "On 15 ordered grain boundaries in 11 conductors, 25 Å of each crystal in the slab changed the resistance by at most 0.5%. Relaxing a region about 10 Å thicker around each of those boundaries changed its resistance by at most 2%. As a second code, SIESTA with TBtrans repeated 200 of our smaller ordered boundaries in PBEsol, on the same structures and by the same formula. Of those, 95 had a guest, and 183 were drawn at random. It gave no result on 2 more. Our DFT code's whole resistance differed from SIESTA's by a median 1.3%, and by at most 20%. In seven null tests, in which the guest was the host's own atom in a shaken supercell, the resistance came within 1.5% of the clean boundary's, and our margin for a real change is twice that. Without the refined run, what the guests add in the main method moved by a median 0.2% of the clean boundary's resistance, and by at most 3%, in 51 cells of 19 cases. A null test at copper's coherent twin was then 3.6% off, so without that run the margin is 7% at a boundary that reflects under a tenth.", "lab_check": "We found no usable measurement of what a known amount of an impurity adds to a boundary's resistance. On elemental metals' clean boundaries this method missed its lab check, as in earlier studies, since real polycrystals resisted up to several times as much.", "the_dilute_site": {"about": "In r²SCAN, PBEsol and RPBE, on r²SCAN's structures, scaled to each method's lattice, at a fixed length and at 0 K. A negative energy favours the boundary over the guest's lowest such site in the bulk. In 20 tests, twice the area moved such an energy by about 0.04 eV on average (3 to 6% of the mean size), and by 0.2 eV at most. The lab check above isn't of these energies.", "sort": "in place of Ni", "distance_from_the_boundary's_plane_A": 1.04, "segregation_energy_eV": {"r²SCAN": -0.64, "PBEsol": -0.63, "RPBE": -0.62}}, "by_coverage": [{"guests_per_nm2": 1.29, "guests'_spacing_along_their_rows_and_between_those_A": [8.6, 9.0], "doubts": ["Some of these results are doubtful; see the notes after them."], "results": {"r²SCAN": {"specific_resistance_fOhm_m2": 0.594, "conductance_per_fOhm_m2": 0.6277, "perfect_crystal's_ballistic_conductance_per_fOhm_m2": 1.0, "percent_of_channels_reflected": 37.3, "program's_estimate_of_the_k_sum's_error_in_the_conductance_percent": 0.8}, "PBEsol": {"specific_resistance_fOhm_m2": 0.574, "conductance_per_fOhm_m2": 0.6381, "perfect_crystal's_ballistic_conductance_per_fOhm_m2": 1.01, "percent_of_channels_reflected": 36.6, "program's_estimate_of_the_k_sum's_error_in_the_conductance_percent": 0.8}, "LAK": {"specific_resistance_fOhm_m2": 0.616, "conductance_per_fOhm_m2": 0.6182, "perfect_crystal's_ballistic_conductance_per_fOhm_m2": 0.999, "percent_of_channels_reflected": 38.1, "program's_estimate_of_the_k_sum's_error_in_the_conductance_percent": 0.8}}, "clean_boundary's_specific_resistance_fOhm_m2": {"r²SCAN": 0.575, "PBEsol": 0.556, "LAK": 0.595}, "added_resistance_fOhm_m2": {"r²SCAN": 0.019, "PBEsol": 0.018, "LAK": 0.021}, "added_as_percent_of_the_clean": {"r²SCAN": 3, "PBEsol": 3, "LAK": 4}, "agreement": "All 3 methods with a value have it raise the resistance, by 3% to 4%.", "in_r²SCAN": {"guest's_neighbours_within_1.25_times_its_shortest_bonds_A": {"Ni": [2.31, 2.83, 2.83, 2.83, 2.89, 2.89], "Al": [2.57, 2.57, 2.63, 2.63, 2.73, 2.73]}, "widening_over_the_clean_boundary_A": 0.03, "grains'_slide_from_the_start_A": 0.15, "largest_change_in_a_distance_under_3.5_A_from_the_start_A": 0.1, "guest's_Bader_charge_e": "left out, as the program doubted its basins"}, "notes_on_the_results": {"doubts": ["In r²SCAN and PBEsol and LAK this cell or the clean one lacks the second, refined self-consistent run, so their difference is less sure."]}}, {"guests_per_nm2": 3.86, "guests'_spacing_along_their_rows_and_between_those_A": [2.9, 9.0], "doubts": ["Some of these results are doubtful; see the notes after them."], "results": {"r²SCAN": {"specific_resistance_fOhm_m2": 0.755, "conductance_per_fOhm_m2": 0.5702, "perfect_crystal's_ballistic_conductance_per_fOhm_m2": 1.0, "percent_of_channels_reflected": 43.1, "program's_estimate_of_the_k_sum's_error_in_the_conductance_percent": 0.7}, "PBEsol": {"specific_resistance_fOhm_m2": 0.724, "conductance_per_fOhm_m2": 0.5824, "perfect_crystal's_ballistic_conductance_per_fOhm_m2": 1.01, "percent_of_channels_reflected": 42.2, "program's_estimate_of_the_k_sum's_error_in_the_conductance_percent": 0.7}, "LAK": {"specific_resistance_fOhm_m2": 0.792, "conductance_per_fOhm_m2": 0.5573, "perfect_crystal's_ballistic_conductance_per_fOhm_m2": 0.997, "percent_of_channels_reflected": 44.1, "program's_estimate_of_the_k_sum's_error_in_the_conductance_percent": 0.6}}, "clean_boundary's_specific_resistance_fOhm_m2": {"r²SCAN": 0.575, "PBEsol": 0.556, "LAK": 0.595}, "added_resistance_fOhm_m2": {"r²SCAN": 0.18, "PBEsol": 0.168, "LAK": 0.197}, "added_as_percent_of_the_clean": {"r²SCAN": 31, "PBEsol": 30, "LAK": 33}, "agreement": "All 3 methods with a value have it raise the resistance, by 30% to 33%.", "in_r²SCAN": {"guest's_neighbours_within_1.25_times_its_shortest_bonds_A": {"Ni": [2.35, 2.65, 2.83], "Al": [2.68, 2.68, 2.73, 2.73, 2.88, 2.88], "Zn": [2.86, 2.86]}, "widening_over_the_clean_boundary_A": 0.15, "grains'_slide_from_the_start_A": 0.59, "largest_change_in_a_distance_under_3.5_A_from_the_start_A": 0.47, "guest's_Bader_charge_e": "left out, as the program doubted its basins"}, "notes_on_the_results": {"doubts": ["From its start at the searched site the grains slid by 0.6 Å, and neighbours' distances changed by up to 0.5 Å. So the boundary has changed its form, and the added resistance includes that.", "In r²SCAN and PBEsol and LAK this cell or the clean one lacks the second, refined self-consistent run, so their difference is less sure."]}}], "the_boundary": {"about": "In r²SCAN, for the clean boundary in the periodic bicrystal. A bond joins unlike atoms within 3.1 Å. An atom is disturbed if its neighbours lie, as a root mean square, over a tenth of the shortest bond from their places in either grain.", "lattice_constants_A": [2.864, 2.864, 2.864], "energy_J_m2": 1.22, "excess_volume_A3_per_A2": 0.39, "repeat's_area_A2": 25.9, "the_boundary's_plane_is": "a mirror", "disturbed_atoms_per_nm2": 38.6, "net_bonds_missing_per_nm2": 15.4, "shortest_distances_A": {"bicrystal": {"Al–Al": 2.55, "Al–Ni": 2.41, "Ni–Ni": 2.36}, "bulk": {"Al–Al": 2.86, "Al–Ni": 2.48, "Ni–Ni": 2.86}}}, "structure_at_3.86_guests_per_nm2": {"guest's_place_among_the_atoms_between_counted_from_0": 19, "repeat_in_the_plane_A": [[2.8638, 0.0, 0.0], [0.0, 9.056, 0.0]], "lower_crystal": {"fills_the_heights_below_A": 3.346, "vectors_A": [[2.8638, 0.0, 0.0], [0.0, 9.056, 0.0], [0.0, -2.7168, 0.9056]], "atoms_A": [["Ni", 0.001, 5.362, 4.705], ["Al", 1.433, 4.456, 6.516]]}, "atoms_between_A": [["Al", 1.433, 3.554, 3.797], ["Ni", 0.001, 8.074, 3.807], ["Al", 1.433, 0.837, 4.691], ["Ni", 0.001, 5.355, 4.717], ["Al", 1.433, 7.157, 5.613], ["Ni", 0.001, 2.647, 5.595], ["Ni", 0.001, 8.987, 6.482], ["Al", 1.433, 4.441, 6.532], ["Ni", 0.001, 6.24, 7.434], ["Al", 1.433, 1.744, 7.405], ["Al", 1.433, 8.082, 8.277], ["Ni", 0.001, 3.538, 8.371], ["Ni", 0.001, 0.827, 9.191], ["Al", 1.433, 5.333, 9.28], ["Ni", 0.001, 7.207, 10.052], ["Al", 1.433, 2.644, 10.152], ["Al", 1.433, 8.976, 11.031], ["Ni", 0.001, 4.389, 11.205], ["Al", 1.433, 6.377, 11.838], ["Zn", 0.001, 1.784, 12.31], ["Ni", 0.001, 8.276, 12.994], ["Al", 1.433, 4.061, 13.344], ["Al", 1.433, 6.8, 14.407], ["Ni", 0.001, 2.458, 14.559], ["Al", 1.433, 0.489, 14.894], ["Ni", 0.001, 5.02, 15.304], ["Ni", 0.001, 7.799, 16.081], ["Al", 1.433, 3.262, 16.252], ["Ni", 0.001, 1.353, 16.936], ["Al", 1.433, 5.986, 17.074], ["Al", 1.433, 8.661, 17.908], ["Ni", 0.001, 4.179, 18.006], ["Al", 1.433, 2.304, 18.817], ["Ni", 0.001, 6.877, 18.884], ["Ni", 0.001, 0.514, 19.71], ["Al", 1.433, 5.063, 19.791], ["Al", 1.433, 7.78, 20.673], ["Ni", 0.001, 3.222, 20.631], ["Al", 1.433, 1.418, 21.551], ["Ni", 0.001, 5.959, 21.591], ["Al", 1.433, 4.127, 22.464], ["Ni", 0.001, 8.669, 22.491]], "upper_crystal": {"fills_the_heights_above_A": 22.925, "vectors_A": [[-2.8638, 0.0, 0.0], [0.0, -9.056, 0.0], [0.0, 2.7168, 0.9056]], "atoms_A": [["Ni", 2.865, 4.137, 17.944], ["Al", 1.433, 5.043, 19.755]]}}, "run_times": ["r²SCAN relaxation between two leads, in our DFT code (74 atoms): 13 s on one H200.", "r²SCAN relaxation of a bicrystal and its third vector, in our DFT code (168 atoms): 90 s on 32 vCPUs (AMD EPYC).", "r²SCAN relaxation of a bicrystal and its third vector, in our DFT code (168 atoms): 9 s on one H200.", "r²SCAN relaxation between two leads, in our DFT code, 2 runs (74 to 222 atoms): 99 to 526 s each on 32 vCPUs (AMD EPYC 9755).", "r²SCAN transmission in our DFT code (330 atoms): 234 s on one H100.", "PBEsol transmission in our DFT code (330 atoms): 189 s on one H100.", "LAK transmission in our DFT code (330 atoms): 268 s on one H100.", "r²SCAN transmission in our DFT code, 2 runs (110 atoms): 701 to 748 s each on 32 vCPUs (AMD EPYC, Intel Xeon).", "PBEsol transmission in our DFT code, 2 runs (110 atoms): 634 to 892 s each on 32 vCPUs (Intel Xeon).", "LAK transmission in our DFT code, 2 runs (110 atoms): 536 to 2,354 s each on 32 vCPUs (AMD EPYC, Intel Xeon).", "r²SCAN relaxation of a bicrystal and its third vector, in our DFT code, 2 runs (56 atoms): 21 to 138 s each on 16 vCPUs (AMD EPYC, AMD EPYC 9755)."]}